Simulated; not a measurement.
{"material": "amorphous La₀.₉Al₀.₁O₀.₉₁N₀.₃₉ on Si", "family": "amorphous insulators on silicon, germanium and other cubic channels", "design": {"channel": "Si", "host": "La", "guest": "Al", "share": 0.1, "nitrogen": 0.3}, "what": "one periodic stack of amorphous La₀.₉Al₀.₁O₀.₉₁N₀.₃₉ and Si(001), with two interfaces", "formula": "Al5La41N22O52Si88", "method": "A stack is periodic, with two abrupt interfaces on Si(001), and has no native oxide, interlayer, hydrogen or fixed charge. The insulator has just enough extra anions to take the electrons of the faces' cut bonds. The insulator was melted and quenched between the faces by the learned potential PET-MAD, with every mass set to 25 u, under restraints that keep the channel whole, its back bonds free of anions, the anions apart and the film unpolarised. Then r²SCAN relaxed it for up to about eight steps at one k-point, with the channel's inner planes held, and lined up the two sides by the potentials at their atoms. The insulator's edges are medians over 6 cells of the glass alone, which PET-MAD quenched and r²SCAN relaxed. They are from PBE0 with 1/ε∞ of exact exchange, in one snapshot of PET-MAD's zero-point and 300 K vibrations. The channel's edges are HSE06's at r²SCAN's lattice, with the valence edge raised as spin–orbit coupling raises r²SCAN's. The code is our DFT code, but for the channel's lattice and spin–orbit shift and the glass's ε∞, which are VASP's.", "check_against_measurements": {"summary": "This method failed its check, against internal photoemission from one group on 12 channels and photoemission from seven groups on silicon. Between channels, a change in the insulator's conduction edge over the channel's valence edge was 0.68 eV off (root mean square), where 0.5 was allowed and predicting no change gives 0.70. A change of insulator was 0.69 eV off for electrons, against 0.64, and 0.87 for holes, against 0.92. Without silica, both were about twice as far off as predicting no change. Against internal photoemission, the conduction edges of insulators other than silica lay 0.5 eV too low on silicon, on average, and 0.5 eV too high on germanium. Barriers for holes were 0.7 eV too high on average, and Al₂O₃'s and HfO₂'s on silicon 0.9 to 2.3 eV too high. Nine of the alloy channels weren't compared, SiGe among them. The channel's gap, which the barrier for electrons subtracts, is unchecked, as are the density, the permittivity and the bonds.", "properties": {}}, "caveats": ["The potential feels no long-range field, and it sets where the ions near the interface end up, and so the interface's dipole. Melting eight pairs again in r²SCAN moved their mean barriers by up to 0.7 eV, and the standard errors leave that out.", "A stack has a gap if r²SCAN gives it over 0.3 eV at its one k-point. The others are averaged in, and the mean is unsound if they are the majority.", "By our own rule, a cell is partly crystallised if its cations' strongest Bragg peak is over half a perfect crystal's. Glassy ones have 0.15 to 0.4 of it, and some lie between.", "The hybrid's gaps of these glasses can miss those of real films by about 2 eV either way. Silica's is 9.9 eV against a measured 8.9 (Afanas'ev and Stesmans, 2000)."], "against_photoemission": "This very pair wasn't compared. In the check's AlLaO₃ on Si, the insulator's conduction edge over the channel's valence edge is within 0.1 eV of one group's measured value, and the barrier for holes is 0.36 eV above what follows from that group's gap of the insulator. Nitrogen moves the valence edge, and this design may miss by another amount.", "this_stack": {"electron_barrier_ev": 0.435, "hole_barrier_ev": 1.554, "r2scan_gap_at_one_k_point_ev": 0.489}, "mean_of_all_stacks": {"electron_barrier_ev": 0.643, "hole_barrier_ev": 1.344, "percent_with_a_gap": 100.0}, "partly_crystallised": false, "strongest_bragg_peak_of_the_cations": 0.199, "mean_atom_of_the_channel_faces": {"bonds_to_insulator_anions": 1.938, "bonds_to_insulator_cations": 0.0, "bonds_along_the_face": 0.0, "share_with_under_four_bonds": 0.062}, "largest_force_left_ev_angstrom": 0.049, "quench_ps": 13.8, "structure_from_learned_potential": {"lattice_angstrom": [[10.88, 0.0, 0.0], [0.0, 10.88, 0.0], [0.0, 0.0, 33.036]], "sites_fractional": [["Si", 0.0214, 0.0238, 0.4167], ["Si", 0.2334, 0.2276, 0.4109], ["Si", 0.0426, 0.5458, 0.4141], ["Si", 0.2496, 0.7536, 0.4092], ["Si", 0.4506, 0.97, 0.4189], ["Si", 0.7537, 0.2476, 0.4085], ["Si", 0.5129, 0.5344, 0.4111], ["Si", 0.7316, 0.7304, 0.4105], ["Si", 0.1294, 0.3823, 0.3734], ["Si", 0.3716, 0.116, 0.371], ["Si", 0.1212, 0.8811, 0.3711], ["Si", 0.3748, 0.6323, 0.3675], ["Si", 0.6208, 0.3783, 0.3727], ["Si", 0.881, 0.1219, 0.3708], ["Si", 0.6171, 0.8806, 0.3747], ["Si", 0.8845, 0.6302, 0.3711], ["Si", 0.0028, 0.2559, 0.3307], ["Si", 0.2475, 0.9989, 0.3286], ["Si", 0.0006, 0.7559, 0.3288], ["Si", 0.2516, 0.4993, 0.3292], ["Si", 0.4984, 0.2472, 0.3309], ["Si", 0.7474, 0.999, 0.3309], ["Si", 0.5043, 0.7556, 0.329], ["Si", 0.7536, 0.5016, 0.3308], ["Si", 0.125, 0.125, 0.2882], ["Si", 0.375, 0.375, 0.2882], ["Si", 0.125, 0.625, 0.2882], ["Si", 0.375, 0.875, 0.2882], ["Si", 0.625, 0.125, 0.2882], ["Si", 0.875, 0.375, 0.2882], ["Si", 0.625, 0.625, 0.2882], ["Si", 0.875, 0.875, 0.2882], ["Si", 0.0, 0.0, 0.247], ["Si", 0.25, 0.25, 0.247], ["Si", 0.0, 0.5, 0.247], ["Si", 0.25, 0.75, 0.247], ["Si", 0.5, 0.0, 0.247], ["Si", 0.75, 0.25, 0.247], ["Si", 0.5, 0.5, 0.247], ["Si", 0.75, 0.75, 0.247], ["Si", 0.125, 0.375, 0.2058], ["Si", 0.375, 0.125, 0.2058], ["Si", 0.125, 0.875, 0.2058], ["Si", 0.375, 0.625, 0.2058], ["Si", 0.625, 0.375, 0.2058], ["Si", 0.875, 0.125, 0.2058], ["Si", 0.625, 0.875, 0.2058], ["Si", 0.875, 0.625, 0.2058], ["Si", 0.0, 0.25, 0.1647], ["Si", 0.25, 0.0, 0.1647], ["Si", 0.0, 0.75, 0.1647], ["Si", 0.25, 0.5, 0.1647], ["Si", 0.5, 0.25, 0.1647], ["Si", 0.75, 0.0, 0.1647], ["Si", 0.5, 0.75, 0.1647], ["Si", 0.75, 0.5, 0.1647], ["Si", 0.125, 0.125, 0.1235], ["Si", 0.375, 0.375, 0.1235], ["Si", 0.125, 0.625, 0.1235], ["Si", 0.375, 0.875, 0.1235], ["Si", 0.625, 0.125, 0.1235], ["Si", 0.875, 0.375, 0.1235], ["Si", 0.625, 0.625, 0.1235], ["Si", 0.875, 0.875, 0.1235], ["Si", 0.997, 0.0035, 0.0816], ["Si", 0.2508, 0.2507, 0.0819], ["Si", 0.0022, 0.4997, 0.0816], ["Si", 0.2512, 0.7464, 0.0808], ["Si", 0.4983, 0.0017, 0.0817], ["Si", 0.7456, 0.252, 0.0815], ["Si", 0.495, 0.5007, 0.0817], ["Si", 0.75, 0.7492, 0.0822], ["Si", 0.1303, 0.3786, 0.04], ["Si", 0.376, 0.1274, 0.0394], ["Si", 0.1241, 0.8738, 0.041], ["Si", 0.3688, 0.6168, 0.0373], ["Si", 0.6121, 0.3705, 0.0405], ["Si", 0.8711, 0.131, 0.0397], ["Si", 0.6236, 0.8761, 0.0417], ["Si", 0.8704, 0.6172, 0.0405], ["Si", 0.0148, 0.2446, 0.9998], ["Si", 0.2271, 0.0246, 0.001], ["Si", 0.9721, 0.7694, 0.0025], ["Si", 0.268, 0.4658, 0.9907], ["Si", 0.4734, 0.2685, 0.9941], ["Si", 0.7635, 0.9845, 0.9998], ["Si", 0.5214, 0.7277, 0.0022], ["Si", 0.7178, 0.5113, 0.0008], ["N", 0.151, 0.6479, 0.4338], ["La", 0.7181, 0.993, 0.4717], ["N", 0.0412, 0.8, 0.7399], ["O", 0.3281, 0.7072, 0.6833], ["O", 0.9912, 0.1485, 0.6447], ["O", 0.782, 0.0715, 0.699], ["O", 0.6123, 0.7021, 0.7244], ["O", 0.6288, 0.6247, 0.426], ["N", 0.5067, 0.043, 0.4614], ["O", 0.4402, 0.4682, 0.6296], ["O", 0.3765, 0.9299, 0.5987], ["N", 0.6269, 0.6274, 0.9849], ["O", 0.0032, 0.8427, 0.5524], ["La", 0.6038, 0.6282, 0.9133], ["La", 0.3222, 0.8901, 0.8346], ["La", 0.1157, 0.158, 0.917], ["O", 0.3428, 0.1447, 0.6633], ["O", 0.957, 0.231, 0.5409], ["La", 0.7847, 0.2068, 0.6467], ["O", 0.9656, 0.289, 0.8019], ["N", 0.3958, 0.0832, 0.8545], ["La", 0.9649, 0.5168, 0.9339], ["O", 0.7973, 0.6127, 0.7969], ["O", 0.4598, 0.7848, 0.9593], ["La", 0.4452, 0.3091, 0.8968], ["La", 0.8725, 0.7458, 0.5978], ["La", 0.382, 0.8963, 0.5058], ["La", 0.9046, 0.0596, 0.8191], ["La", 0.1581, 0.2305, 0.6819], ["N", 0.9327, 0.0829, 0.8889], ["O", 0.6469, 0.4273, 0.5145], ["La", 0.2437, 0.5306, 0.8623], ["La", 0.5255, 0.6583, 0.659], ["O", 0.2509, 0.5616, 0.7906], ["Al", 0.1517, 0.9252, 0.753], ["O", 0.7689, 0.4404, 0.9604], ["O", 0.8574, 0.6212, 0.5297], ["La", 0.3398, 0.1591, 0.5909], ["O", 0.0262, 0.5246, 0.8603], ["La", 0.3152, 0.9246, 0.6723], ["N", 0.7221, 0.0202, 0.9523], ["La", 0.6809, 0.8002, 0.8215], ["O", 0.3852, 0.3364, 0.8094], ["La", 0.5253, 0.9758, 0.9276], ["O", 0.5318, 0.1664, 0.7388], ["O", 0.9524, 0.9643, 0.4565], ["La", 0.6215, 0.9789, 0.7269], ["La", 0.2413, 0.7549, 0.9509], ["N", 0.6459, 0.8375, 0.8915], ["La", 0.0388, 0.4198, 0.5826], ["O", 0.4451, 0.6918, 0.5233], ["La", 0.859, 0.396, 0.5009], ["La", 0.6435, 0.6607, 0.508], ["O", 0.8964, 0.8464, 0.8384], ["La", 0.2804, 0.5565, 0.5017], ["O", 0.4195, 0.4677, 0.7319], ["O", 0.9871, 0.516, 0.7495], ["O", 0.1165, 0.1258, 0.9907], ["O", 0.0147, 0.7303, 0.9559], ["Al", 0.7809, 0.5052, 0.6377], ["La", 0.4941, 0.3137, 0.6914], ["O", 0.6775, 0.6037, 0.6067], ["O", 0.8238, 0.389, 0.6019], ["La", 0.9979, 0.0476, 0.5781], ["La", 0.9551, 0.9453, 0.6819], ["N", 0.2, 0.3289, 0.6168], ["La", 0.4058, 0.6841, 0.7539], ["O", 0.3117, 0.8849, 0.7539], ["O", 0.7712, 0.7783, 0.4562], ["N", 0.2066, 0.0613, 0.5453], ["O", 0.9527, 0.5056, 0.4515], ["O", 0.3041, 0.2818, 0.452], ["La", 0.2248, 0.1968, 0.8164], ["N", 0.698, 0.0037, 0.7947], ["O", 0.1401, 0.03, 0.7112], ["La", 0.6055, 0.9609, 0.599], ["O", 0.4556, 0.4928, 0.4544], ["La", 0.1, 0.6548, 0.688], ["O", 0.1326, 0.9947, 0.8019], ["N", 0.1215, 0.1345, 0.4303], ["N", 0.3667, 0.3606, 0.9716], ["O", 0.5905, 0.1842, 0.6073], ["La", 0.7813, 0.5657, 0.7259], ["Al", 0.3146, 0.421, 0.7695], ["La", 0.1428, 0.2101, 0.4993], ["O", 0.5414, 0.2048, 0.954], ["N", 0.8986, 0.606, 0.6595], ["Al", 0.3116, 0.4431, 0.598], ["O", 0.3899, 0.3655, 0.5545], ["La", 0.5181, 0.2887, 0.4707], ["O", 0.2661, 0.9816, 0.9547], ["La", 0.5929, 0.3974, 0.5822], ["O", 0.2364, 0.7493, 0.883], ["N", 0.0959, 0.8261, 0.6411], ["La", 0.8555, 0.8824, 0.9111], ["La", 0.9952, 0.7509, 0.4876], ["O", 0.1962, 0.5375, 0.9529], ["O", 0.7994, 0.5799, 0.891], ["N", 0.352, 0.8522, 0.4345], ["La", 0.8223, 0.4387, 0.8402], ["O", 0.4368, 0.5144, 0.8894], ["N", 0.7379, 0.2323, 0.4581], ["La", 0.564, 0.1739, 0.8127], ["O", 0.2199, 0.3061, 0.8775], ["O", 0.2014, 0.7526, 0.5099], ["Al", 0.0455, 0.3814, 0.7685], ["O", 0.8734, 0.8779, 0.9908], ["La", 0.0017, 0.693, 0.8035], ["La", 0.7734, 0.2234, 0.9296], ["O", 0.6334, 0.8898, 0.5274], ["N", 0.6884, 0.4181, 0.676], ["O", 0.5375, 0.8814, 0.6629], ["N", 0.818, 0.9504, 0.6132], ["N", 0.6733, 0.2888, 0.8661], ["O", 0.2251, 0.5706, 0.5806], ["N", 0.1887, 0.3209, 0.7515], ["La", 0.2099, 0.7939, 0.5805], ["O", 0.1084, 0.4232, 0.5176], ["O", 0.4701, 0.7592, 0.8144], ["N", 0.9862, 0.2952, 0.952]]}, "structure_after_r2scan": {"lattice_angstrom": [[10.88, 0.0, 0.0], [0.0, 10.88, 0.0], [0.0, 0.0, 33.036]], "sites_fractional": [["Si", 0.023, 0.0214, 0.4166], ["Si", 0.2343, 0.2285, 0.4109], ["Si", 0.0439, 0.5455, 0.4126], ["Si", 0.2525, 0.7519, 0.4085], ["Si", 0.453, 0.9682, 0.4189], ["Si", 0.752, 0.2448, 0.4083], ["Si", 0.5181, 0.5277, 0.41], ["Si", 0.7343, 0.7283, 0.409], ["Si", 0.1309, 0.3815, 0.3736], ["Si", 0.3725, 0.1151, 0.3717], ["Si", 0.1228, 0.8802, 0.3714], ["Si", 0.3774, 0.6288, 0.368], ["Si", 0.6229, 0.3761, 0.371], ["Si", 0.8822, 0.1196, 0.371], ["Si", 0.618, 0.8789, 0.3745], ["Si", 0.8871, 0.6298, 0.3701], ["Si", 0.0036, 0.2557, 0.3307], ["Si", 0.2477, 0.9991, 0.3287], ["Si", 0.0022, 0.757, 0.3284], ["Si", 0.252, 0.4993, 0.329], ["Si", 0.4975, 0.245, 0.3304], ["Si", 0.7472, 0.9986, 0.3307], ["Si", 0.5037, 0.7538, 0.3289], ["Si", 0.7553, 0.502, 0.3301], ["Si", 0.125, 0.125, 0.2882], ["Si", 0.375, 0.375, 0.2882], ["Si", 0.125, 0.625, 0.2882], ["Si", 0.375, 0.875, 0.2882], ["Si", 0.625, 0.125, 0.2882], ["Si", 0.875, 0.375, 0.2882], ["Si", 0.625, 0.625, 0.2882], ["Si", 0.875, 0.875, 0.2882], ["Si", 0.0, 0.0, 0.247], ["Si", 0.25, 0.25, 0.247], ["Si", 0.0, 0.5, 0.247], ["Si", 0.25, 0.75, 0.247], ["Si", 0.5, 0.0, 0.247], ["Si", 0.75, 0.25, 0.247], ["Si", 0.5, 0.5, 0.247], ["Si", 0.75, 0.75, 0.247], ["Si", 0.125, 0.375, 0.2058], ["Si", 0.375, 0.125, 0.2058], ["Si", 0.125, 0.875, 0.2058], ["Si", 0.375, 0.625, 0.2058], ["Si", 0.625, 0.375, 0.2058], ["Si", 0.875, 0.125, 0.2058], ["Si", 0.625, 0.875, 0.2058], ["Si", 0.875, 0.625, 0.2058], ["Si", 0.0, 0.25, 0.1647], ["Si", 0.25, 0.0, 0.1647], ["Si", 0.0, 0.75, 0.1647], ["Si", 0.25, 0.5, 0.1647], ["Si", 0.5, 0.25, 0.1647], ["Si", 0.75, 0.0, 0.1647], ["Si", 0.5, 0.75, 0.1647], ["Si", 0.75, 0.5, 0.1647], ["Si", 0.125, 0.125, 0.1235], ["Si", 0.375, 0.375, 0.1235], ["Si", 0.125, 0.625, 0.1235], ["Si", 0.375, 0.875, 0.1235], ["Si", 0.625, 0.125, 0.1235], ["Si", 0.875, 0.375, 0.1235], ["Si", 0.625, 0.625, 0.1235], ["Si", 0.875, 0.875, 0.1235], ["Si", 0.9981, 0.0024, 0.082], ["Si", 0.2522, 0.2495, 0.082], ["Si", 0.0042, 0.4981, 0.0821], ["Si", 0.2533, 0.7441, 0.0814], ["Si", 0.4999, 0.0, 0.0821], ["Si", 0.7471, 0.2505, 0.082], ["Si", 0.4972, 0.4985, 0.082], ["Si", 0.7503, 0.7486, 0.0824], ["Si", 0.1327, 0.3784, 0.0402], ["Si", 0.3786, 0.1252, 0.0401], ["Si", 0.126, 0.8711, 0.0423], ["Si", 0.3704, 0.6145, 0.0377], ["Si", 0.6143, 0.3671, 0.0411], ["Si", 0.8722, 0.1297, 0.0402], ["Si", 0.6235, 0.8749, 0.0415], ["Si", 0.8717, 0.6143, 0.0418], ["Si", 0.0191, 0.2417, 0.0009], ["Si", 0.2284, 0.0214, 0.0026], ["Si", 0.9746, 0.7652, 0.0046], ["Si", 0.2727, 0.4625, 0.9911], ["Si", 0.4769, 0.2646, 0.995], ["Si", 0.7677, 0.9807, 0.0007], ["Si", 0.5234, 0.724, 0.0025], ["Si", 0.7216, 0.5083, 0.0023], ["N", 0.1532, 0.6453, 0.4324], ["La", 0.7213, 0.9867, 0.4719], ["N", 0.0604, 0.7785, 0.7411], ["O", 0.3467, 0.683, 0.6852], ["O", 0.0068, 0.1255, 0.6446], ["O", 0.805, 0.0463, 0.7003], ["O", 0.6286, 0.6807, 0.7267], ["O", 0.6325, 0.6213, 0.4241], ["N", 0.5089, 0.0382, 0.4624], ["O", 0.4559, 0.4453, 0.627], ["O", 0.3906, 0.9059, 0.5995], ["N", 0.6307, 0.6243, 0.9866], ["O", 0.015, 0.8236, 0.5524], ["La", 0.6141, 0.6138, 0.9147], ["La", 0.338, 0.8728, 0.8353], ["La", 0.126, 0.154, 0.9182], ["O", 0.3601, 0.1209, 0.663], ["O", 0.9678, 0.2122, 0.5403], ["La", 0.8004, 0.185, 0.6491], ["O", 0.9861, 0.2706, 0.8017], ["N", 0.4155, 0.0645, 0.8563], ["La", 0.9705, 0.511, 0.9345], ["O", 0.8158, 0.5943, 0.7975], ["O", 0.4617, 0.7778, 0.9593], ["La", 0.4596, 0.2914, 0.8958], ["La", 0.8891, 0.7195, 0.5971], ["La", 0.3883, 0.885, 0.5055], ["La", 0.9209, 0.0393, 0.8188], ["La", 0.1769, 0.206, 0.6813], ["N", 0.9497, 0.0734, 0.8888], ["O", 0.6591, 0.4195, 0.5159], ["La", 0.2564, 0.5189, 0.8651], ["La", 0.5414, 0.6302, 0.6611], ["O", 0.2704, 0.535, 0.7922], ["Al", 0.1694, 0.9053, 0.7534], ["O", 0.7723, 0.44, 0.9614], ["O", 0.8601, 0.6109, 0.5284], ["La", 0.3574, 0.1354, 0.5902], ["O", 0.0378, 0.508, 0.863], ["La", 0.335, 0.8991, 0.6724], ["N", 0.7323, 0.0157, 0.9524], ["La", 0.698, 0.7781, 0.8243], ["O", 0.4059, 0.3073, 0.8073], ["La", 0.5378, 0.9641, 0.9267], ["O", 0.5559, 0.142, 0.7375], ["O", 0.9596, 0.96, 0.4573], ["La", 0.6432, 0.9517, 0.7276], ["La", 0.2434, 0.7525, 0.9512], ["N", 0.6617, 0.8242, 0.8936], ["La", 0.055, 0.3919, 0.5827], ["O", 0.4506, 0.6786, 0.5224], ["La", 0.8722, 0.3895, 0.4996], ["La", 0.647, 0.6473, 0.505], ["O", 0.9136, 0.8288, 0.8403], ["La", 0.2818, 0.5438, 0.4979], ["O", 0.439, 0.4469, 0.7322], ["O", 0.0063, 0.497, 0.7504], ["O", 0.1188, 0.1234, 0.9929], ["O", 0.0164, 0.7251, 0.9579], ["Al", 0.7994, 0.4816, 0.6397], ["La", 0.51, 0.2892, 0.6919], ["O", 0.6949, 0.5795, 0.6098], ["O", 0.8406, 0.3673, 0.6035], ["La", 0.0074, 0.0252, 0.5765], ["La", 0.9745, 0.9212, 0.6811], ["N", 0.2202, 0.3034, 0.6144], ["La", 0.423, 0.6628, 0.7564], ["O", 0.3278, 0.8619, 0.7558], ["O", 0.7747, 0.7745, 0.4548], ["N", 0.2221, 0.0417, 0.5447], ["O", 0.9545, 0.5107, 0.4511], ["O", 0.3055, 0.2816, 0.4524], ["La", 0.2399, 0.1788, 0.817], ["N", 0.7149, 0.978, 0.7955], ["O", 0.1586, 0.0076, 0.7113], ["La", 0.6214, 0.9371, 0.5998], ["O", 0.4673, 0.4858, 0.4544], ["La", 0.119, 0.6312, 0.6897], ["O", 0.1489, 0.9755, 0.802], ["N", 0.122, 0.1344, 0.4295], ["N", 0.3705, 0.3563, 0.9729], ["O", 0.6117, 0.161, 0.6082], ["La", 0.7997, 0.5458, 0.727], ["Al", 0.3337, 0.3977, 0.7693], ["La", 0.1516, 0.1921, 0.4992], ["O", 0.548, 0.1994, 0.956], ["N", 0.9179, 0.5812, 0.6613], ["Al", 0.3306, 0.4179, 0.5941], ["O", 0.4108, 0.3362, 0.5514], ["La", 0.5169, 0.282, 0.4759], ["O", 0.2641, 0.9783, 0.9561], ["La", 0.6151, 0.377, 0.5829], ["O", 0.2439, 0.7371, 0.8835], ["N", 0.117, 0.7996, 0.6415], ["La", 0.8681, 0.8764, 0.9128], ["La", 0.9987, 0.7427, 0.4862], ["O", 0.2027, 0.5334, 0.9528], ["O", 0.8045, 0.5614, 0.8896], ["N", 0.3539, 0.8502, 0.434], ["La", 0.8387, 0.4174, 0.8406], ["O", 0.4528, 0.4967, 0.8889], ["N", 0.7362, 0.2277, 0.4578], ["La", 0.5811, 0.1499, 0.8127], ["O", 0.2377, 0.2928, 0.877], ["O", 0.207, 0.7359, 0.5091], ["Al", 0.0656, 0.3618, 0.7678], ["O", 0.8767, 0.874, 0.993], ["La", 0.0175, 0.6766, 0.805], ["La", 0.7829, 0.2162, 0.9302], ["O", 0.6385, 0.8803, 0.527], ["N", 0.7047, 0.3946, 0.6774], ["O", 0.5538, 0.8551, 0.6637], ["N", 0.833, 0.922, 0.6137], ["N", 0.685, 0.2691, 0.8658], ["O", 0.2428, 0.5445, 0.5773], ["N", 0.2076, 0.2998, 0.7503], ["La", 0.2254, 0.7699, 0.5797], ["O", 0.1108, 0.4081, 0.5157], ["O", 0.486, 0.7382, 0.817], ["N", 0.9923, 0.291, 0.9528]]}, "definitions": "The barrier for holes is the channel's valence edge less the insulator's, and that for electrons is the insulator's conduction edge less the channel's. By our own rule, the glass's valence edge passes over one filled level for every 20 anions, which in oxides usually puts it 0.2 to 0.7 eV under the highest, and with nitrogen can put it further. Its conduction edge passes over up to as many empty levels that are spread over fewer than ten atoms.", "run_times": ["r²SCAN and HSE06 on the channel's crystal in our DFT code (8 atoms): 26 s on 16 vCPUs (Intel Xeon).", "melt, quench and vibrations of the glass with PET-MAD, 6 runs (92 atoms): 1,644 to 2,955 s each on 4 vCPUs (AMD EPYC).", "r²SCAN relaxation of the glass in our DFT code, 6 runs (92 atoms): 288 to 841 s each on 16 vCPUs (AMD EPYC, Intel Xeon).", "levels of the glass in our DFT code, once with HSE06 and twice with dielectric-dependent PBE0, 6 runs (92 atoms): 302 to 746 s each on 16 vCPUs (AMD EPYC, Intel Xeon).", "melt and quench of the insulator on the channel with PET-MAD, 10 runs (208 atoms): 498 to 1,017 s each on 16 vCPUs (AMD EPYC, Intel Xeon).", "r²SCAN relaxation of the stack in our DFT code, 10 runs (208 atoms): 173 to 416 s each on 16 vCPUs (AMD EPYC, Intel Xeon)."]}